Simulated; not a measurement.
{"formula": "CuF2", "space_group": "Pbcn", "property": "electric field gradients and quadrupole couplings", "method": {"name": "r²SCAN+U (U = 3 eV on Cu)", "program": "dft", "known_error": "In our tests on 74 crystals, none a known magnet or with a U, 83 quadrupole couplings lay typically 10% from the measured ones, but small ones can be far off, and in four salts with nearly degenerate d orbitals Fe's Mössbauer splittings were mostly 1.6 to 3 times too large."}, "notes": ["The gradients are for atoms at rest. Vzz is the tensor's principal value of largest size. A coupling is the size of eQVzz/h, for the isotope's tabulated quadrupole moment Q (Stone, IAEA, INDC(NDS)-0833, 2021).", "The gradients are those of the magnetic state, whose order, uneven filling of the orbitals or slight distortion can give a site a gradient or an asymmetry that the structure's symmetry forbids. Where it makes a site's atoms differ, the largest is given. An NQR line leaves out the hyperfine field of that order, which would split it.", "The remaining notes are on the crystal's structure and ground state.", "In our tests on five chlorides and bromides, the gap in r²SCAN with a U was up to 1.5 eV too narrow. We have tested no fluoride, whose gap may be several eV too narrow.", "r²SCAN+U can choose the wrong magnetic order, or give one to a crystal that really has none."], "caution": "Some of these results are doubtful; see the notes after them.", "structure": {"cell": {"a": 4.499, "b": 5.377, "c": 5.598}, "sites": [["Cu", "4c", 0, 0.1567, 0.25], ["F", "8d", 0.2425, 0.1004, 0.6109]], "relaxed_in": "r²SCAN+U (U = 3 eV on Cu)", "starting_structure": "a calculated one from the Open Quantum Materials Database"}, "values": {"sites": {"Cu": {"Vzz_1e21_V_per_m2": -22.9, "asymmetry": 0.01, "Vzz_axis": "at 90° to its shortest bond (to F)", "isotope": "63Cu", "quadrupole_coupling_size_MHz": 122, "highest_NQR_line_MHz": 60.9}, "F": {"Vzz_1e21_V_per_m2": 10.8, "asymmetry": 0.84}}}, "ground_state": {"method": "r²SCAN+U", "program": "dft", "energy_above_hull_meV_per_atom": 7, "magnetic_order": "antiferromagnetic"}, "notes_on_the_results": {"notes": ["Among the atoms of Cu, Vzz lies along 2 different directions.", "By Löwdin's projections, Cu's d orbitals hold 9.15 electrons, and dxy + dx²−y² − (dxz + dyz)/2 − dz² is −0.78, with z along the axis of Vzz. These counts move charge from anions to cations, so they compare only between sites with like neighbours, and to about 0.03 electron. A positive imbalance makes Vzz more positive, but uneven p orbitals, which aren't counted, often outweigh it.", "Where the asymmetry is near 1, Vzz's sign and axis say little.", "The remaining notes are on the crystal's structure and ground state.", "The crystal lies 7 meV per atom above another structure of this formula, a measured one (COD 1533167) in space group P2_1/c.", "The electrons with a U may settle in several states, and this is the lowest that a search found in this cell."]}, "run_times": {"this_property": ["r²SCAN+U single point with electric field gradients (12 atoms, 300 k-points, spin-polarised): 1.8 min on 4 vCPUs (AMD EPYC).", "r²SCAN+U single point (12 atoms, 300 k-points, spin-polarised): 99 s on 4 vCPUs (AMD EPYC).", "Together these used 14 vCPU-minutes."]}}